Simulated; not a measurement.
{"formula": "KCu4S3", "space_group": "P4/mmm", "property": "orbital make-up of the electronic states", "method": {"name": "r²SCAN, with Löwdin's projections of the states", "program": "our DFT code", "known_error": "In our tests on 61 crystals, our DFT code and VASP agreed within 0.05 eV on a centre and 1 point on a share nine times in ten, but another choice of orbitals often changes a share by 10 to 60% of itself, and typically moves a centre by 0.1 eV, or by 0.3 for an early metal's d and 0.7 for a metal's p."}, "notes": ["Our DFT code projects the states on free atoms' orbitals, made orthogonal by Löwdin's method, and our own script averages over energy, so counts and shares are approximate.", "A shell's centre is the mean energy of the middle 80% of its filled states, over all its element's atoms, and its marks are the means around their 10% and 90% points. Its count includes its share of the bonds, so a formally empty shell has one too.", "Energies are from the Fermi level, and states are counted down to −12 eV, or −17 for K 3p and S 3p. A shell may have gaps between its marks, so its centre is a mean and needn't be a level. Weight in a distant band can pull a mark far out, and the centre too.", "Densities of states are of both spins, and are converged to about 5%, except beside narrow peaks and in dips. Those at the Fermi level are averaged over about 0.1 eV, so beside a steep edge they take in its tail.", "The empty d shell of K isn't projected on, though those of Ca, Sr and Ba are. So the other atoms' figures take in part of that weight, and can read up to about a fifth higher than they would beside one of those three.", "The rest of the states lies in shells that aren't named, such as most elements' outer s, or in no orbital, as between the atoms. Most metals' empty p shells aren't projected on, so their neighbours' counts and shares take in part of that weight."], "values": {"filled_shells": {"K 3p": {"electrons_per_atom": 6.0, "centre_eV": -14.32, "lower_mark_eV": -14.6, "upper_mark_eV": -13.9}, "Cu 3d": {"electrons_per_atom": 9.7, "centre_eV": -2.35, "lower_mark_eV": -4.2, "upper_mark_eV": -0.9}, "S 3p": {"electrons_per_atom": 5.0, "centre_eV": -4.07, "lower_mark_eV": -6.4, "upper_mark_eV": -0.6}}, "states_at_the_fermi_level_per_eV_per_atom": 0.42, "mean_states_per_eV_per_atom_in_ranges_from_the_fermi_level": {"−1.5 to 0 eV": 0.9, "−0.3 to 0 eV": 0.75, "0 to 0.3 eV": 0.31, "0 to 1.5 eV": 0.084}, "shares_at_the_fermi_level_percent": {"S 3p": 49, "Cu 3d": 47, "the rest": 4}, "states_at_the_fermi_level_per_eV_per_atom_of_its_element": {"Cu 3d": 0.4, "S 3p": 0.55}}, "structure": {"cell": {"a": 3.849, "c": 9.335}, "sites": [["K", "1a", 0, 0, 0], ["Cu", "4i", 0, 0.5, 0.3402], ["S", "1b", 0, 0, 0.5], ["S", "2h", 0.5, 0.5, 0.2062]], "relaxed_in": "r²SCAN", "starting_structure": "a calculated one from the Materials Project"}, "ground_state": {"method": "r²SCAN", "program": "our DFT code", "energy_above_hull_meV_per_atom": 3, "magnetic_order": "none"}, "notes_on_the_results": {"notes": ["Within 1.5 eV of the Fermi level the density of states, per eV and atom and averaged over about 0.1 eV, is highest (1.24) at −1.15 eV. Unaveraged, it is under 0.002, as in a gap or a very light band, from about +0.48 to +1.68 eV."]}, "run_times": {"this_property": ["Our DFT code, r²SCAN single point with density of states (8 atoms, 324 k-points, 2,023-point k-mesh for the density of states): 26 s on 4 vCPUs (AMD EPYC)."]}}